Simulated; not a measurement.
{"formula": "Pd5ZnSe", "space_group": "P4/mmm", "property": "orbital make-up of the electronic states", "method": {"name": "r²SCAN, with Löwdin's projections of the states", "program": "our DFT code", "known_error": "In our tests on 61 crystals, our DFT code and VASP agreed within 0.05 eV on a centre and 1 point on a share nine times in ten, but another choice of orbitals often changes a share by 10 to 60% of itself, and typically moves a centre by 0.1 eV, or by 0.3 for an early metal's d and 0.7 for a metal's p."}, "notes": ["Our DFT code projects the states on free atoms' orbitals, made orthogonal by Löwdin's method, and our own script averages over energy, so counts and shares are approximate.", "A shell's centre is the mean energy of the middle 80% of its filled states, over all its element's atoms, and its marks are the means around their 10% and 90% points. Its count includes its share of the bonds, so a formally empty shell has one too.", "In our tests against measurement (in arXiv:1505.05245 and arXiv:2007.11150), r²SCAN put the d states of Zn and Cd 1.6 to 3.2 eV too high.", "Energies are from the Fermi level, and states are counted down to −12 eV, or −17 for Zn 3d and Se 4p. A shell may have gaps between its marks, so its centre is a mean and needn't be a level. Weight in a distant band can pull a mark far out, and the centre too.", "Densities of states are of both spins, and are converged to about 5%, except beside narrow peaks and in dips. Those at the Fermi level are averaged over about 0.1 eV, so beside a steep edge they take in its tail.", "The rest of the states lies in shells that aren't named, such as most elements' outer s, or in no orbital, as between the atoms. Most metals' empty p shells aren't projected on, so their neighbours' counts and shares take in part of that weight.", "These states are calculated without spin–orbit coupling, which would split Se 4p."], "structure": {"cell": {"a": 3.955, "c": 6.998}, "sites": [["Pd", "1a", 0, 0, 0], ["Pd", "4i", 0, 0.5, 0.2707], ["Zn", "1c", 0.5, 0.5, 0], ["Se", "1b", 0, 0, 0.5]], "relaxed_in": "r²SCAN", "starting_structure": "a calculated one from the Materials Project"}, "values": {"filled_shells": {"Pd 4d": {"electrons_per_atom": 9.3, "centre_eV": -2.77, "lower_mark_eV": -4.9, "upper_mark_eV": -1.1}, "Zn 3d": {"electrons_per_atom": 10.0, "centre_eV": -6.87, "lower_mark_eV": -7.0, "upper_mark_eV": -6.2}, "Se 4p": {"electrons_per_atom": 4.3, "centre_eV": -5.48, "lower_mark_eV": -7.0, "upper_mark_eV": -1.1}}, "states_at_the_fermi_level_per_eV_per_atom": 0.26, "mean_states_per_eV_per_atom_in_ranges_from_the_fermi_level": {"−1.5 to 0 eV": 0.92, "−0.3 to 0 eV": 0.28, "0 to 0.3 eV": 0.25, "0 to 1.5 eV": 0.36}, "shares_at_the_fermi_level_percent": {"Pd 4d": 61, "Se 4p": 21, "the rest": 18}, "states_at_the_fermi_level_per_eV_per_atom_of_its_element": {"Pd 4d": 0.22, "Zn 3d": 0.003, "Se 4p": 0.38}}, "ground_state": {"method": "r²SCAN", "program": "our DFT code", "energy_above_hull_meV_per_atom": 0, "magnetic_order": "none"}, "notes_on_the_results": {"notes": ["Within 1.5 eV of the Fermi level the density of states, per eV and atom and averaged over about 0.1 eV, is highest (1.95) at the lower end of that range. Within 1.5 eV of the Fermi level it is lowest (0.23) at +0.25 eV."]}, "run_times": {"this_property": ["Our DFT code, r²SCAN single point with density of states (7 atoms, 405 k-points, 2,890-point k-mesh for the density of states): 18 s on 4 vCPUs (AMD EPYC)."]}}